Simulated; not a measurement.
{"formula": "SrSnTe2", "space_group": "R-3m", "property": "lattice thermal conductivity", "of": {"temperature_K": 600}, "method": {"name": "the phonons' Boltzmann equation with three-phonon, four-phonon and isotope scattering, and wave-like tunnelling between branches, on forces from r²SCAN+rVV10", "program": "The DFT code, phono3py 4.13 and FourPhonon 1.3, with our own scripts for the force constants", "known_error": "In our tests near 300 K, some in PBEsol, crystals that were too anharmonic for this method or had imaginary modes came out at 0.3 to 4 times the measured value."}, "notes": ["The crystal is taken as perfectly ordered, and any mixing of its elements on one kind of site, as in a solid solution, would usually lower the conductivity, and greatly if their masses differ widely.", "Wavevectors q are in the reciprocal axes of the conventional cell.", "The values leave out spin–orbit coupling.", "The remaining notes are on the crystal's structure and ground state.", "The gap in r²SCAN+rVV10 is typically 20 to 30% too narrow, by our tests.", "With spin–orbit coupling a gap in r²SCAN+rVV10 is usually too narrow, so it needn't be nearer the real one than the gap without."], "caution": "Some of these results are doubtful; see the notes after them.", "structure": {"cell": {"a": 4.603, "c": 22.794}, "sites": [["Sr", "3a", 0, 0, 0], ["Sn", "3b", 0, 0, 0.5], ["Te", "6c", 0, 0, 0.2462]], "relaxed_in": "r²SCAN+rVV10", "starting_structure": "a calculated one from the Alexandria database"}, "values": {"conductivity_W_per_m_K": null}, "ground_state": {"method": "r²SCAN+rVV10", "program": "dft", "energy_above_hull_meV_per_atom": 60, "magnetic_order": "none"}, "notes_on_the_results": {"notes": ["The conductivity isn't settled, since in displacements as large as thermal motion's at 600 K the cubic forces are 34.3% of the harmonic ones, and we trust force constants of the lattice at rest only up to 30%. The fitted force constants give no imaginary phonon.", "Its phonons' widths are on average 12.1% of their frequencies, where we trust this perturbation theory only up to 8%. Without four-phonon scattering, whose calculated rates are unsure once they are so high, the mean width would be 6.6%. The solution itself came to 0.85 W/(m K), as a mean over directions. That and the figures below may be far off, and count as no values. In our tests, crystals that were too anharmonic mostly came out at 0.4 to 0.9 times their measured conductivities, but CuI at 4 times. The force constants were fitted to the forces in 108 randomly displaced supercells, with Born charges found by perturbation theory with r²SCAN.", "By direction, the solution came to 0.82 W/(m K) in the plane of a and b, and 0.91 along c.", "The heat capacity is 1.18 MJ/(m³ K). In displacements as large as classical thermal motion's, the cubic forces are 34% of the harmonic ones. The strongest bonds set that figure, which says little of a loosely held atom. Over all the modes, most of which carry little heat, the phonons' widths are on average 12.1% of their frequencies, and would be 6.6% without four-phonon scattering. Four-phonon collisions make 32% of the scattering of those that carry the heat.", "Half of the heat is carried by phonons below 39 cm⁻¹, and nine tenths below 87, in a spectrum that reaches 159. Half is carried by free paths of over 4.4 nm, in modes that hold 2.8% of the heat capacity. Half is carried by phonons that are faster than 1.7 km/s, and half by those that live longer than 2.3 ps. These medians follow whichever modes still carry the heat, so more scattering can raise them.", "By frequency, in steps of 10 cm⁻¹ from zero, the shares of the heat are 1, 19, 17, 14, 9, 7, 8, 8, 9 and 3%, with 5% above 100. By branch, counted from the lowest at each wavevector, the first 6 carry 31, 19, 17, 6, 8 and 7%, and the other 6 together 12%.", "These are the 8 modes with the largest shares of the heat on this mesh of 3,249 wavevectors, each with its number of equivalent wavevectors, its frequency, speed and lifetime, and their joint share: branch 2 at q = (1/19, 0, 0), ×6, 10 cm⁻¹, 2.9 km/s, 17 ps, 2.0%; branch 2 at q = (1/19, 0, 1/3), ×6, 12 cm⁻¹, 2.0 km/s, 30 ps, 1.8%; branch 1 at q = (0, 1/19, 1/3), ×6, 11 cm⁻¹, 1.9 km/s, 30 ps, 1.6%; branch 3 at q = (1/19, 0, 0), ×6, 16 cm⁻¹, 4.0 km/s, 6.4 ps, 1.5%; branch 1 at q = (1/19, 0, 0), ×6, 9 cm⁻¹, 2.4 km/s, 17 ps, 1.4%; branch 3 at q = (0, 0, 1/3), ×2, 16 cm⁻¹, 3.3 km/s, 20 ps, 1.4%; branch 1 at q = (1/19, 0, 1/3), ×6, 11 cm⁻¹, 1.9 km/s, 28 ps, 1.4%; branch 3 at q = (0, 1/19, 1/3), ×6, 23 cm⁻¹, 3.5 km/s, 7.3 ps, 1.3%. The modes nearest Γ also stand for the longer waves that the mesh misses, so their shares, and those of the lowest frequencies, depend on the mesh. The four-phonon rates are sampled at random, so the lifetime and share of a mode that is scattered mostly that way can be far off.", "It would be 51% higher without four-phonon scattering, the same with one isotope of each element, and 1% lower by relaxation times, which treat every collision as resisting the flow. Tunnelling between modes gives 27% of it, or 0.23 W/(m K), which is left out of the shares of the heat above. Our own correction for the longest sound waves, which phono3py's mesh samples poorly, gives 5% of the conductivity. In grains of 100 nm, whose walls scatter every phonon, it is 0.79 W/(m K), or 93% as much. That includes 0.23 W/(m K) of tunnelling, which was calculated again with the walls' scattering added to the modes' widths. Of the heat in those grains, tunnelling aside, half is carried below 43 cm⁻¹ and nine tenths below 88, and the lowest three branches carry 63%. With tunnelling, the conductivity within such a grain is 0.77 W/(m K) along a, 0.77 along b and 0.82 along c. Tunnelling isn't calculated again for the mean values without four-phonon scattering and with one isotope of each element, but is held at 0.23 W/(m K).", "By the fitted force constants, the lowest optical mode at Γ is 53 cm⁻¹, moving the atoms mostly perpendicular to c, with 74% of its kinetic energy on Sn and 16% on Te; and the lowest mode of the waves that double the cell, at q = (0, 0, 3/2), is 39 cm⁻¹, moving the atoms mostly perpendicular to c, with 83% of its kinetic energy on Sn and 17% on Te. Under 40 cm⁻¹ the fit can be off by tens of cm⁻¹, and can hide a weak instability. A mode can be low because its atoms are heavy, so these shares needn't show which atom is held most loosely.", "At 600 K its phonons are strongly damped. Heat then also shifts their frequencies, which is left out, and can change the value by a third or more.", "A separate calculation of its harmonic spectrum, by frozen waves, found no imaginary mode at its own wavevectors.", "The remaining notes are on the crystal's structure and ground state.", "Another structure of this formula, one from OQMD in space group P4/mmm, lies 29 meV per atom below the crystal."]}, "run_times": {"this_property": ["Drawing of randomly displaced supercells: 1 s on 4 vCPUs (AMD EPYC).", "r²SCAN+rVV10 single point, 60 runs: from 14 s (16 atoms, 2×2×2 k-mesh) to 44 s (24 atoms, 8 k-points) on 4 vCPUs (Intel Xeon), summing to 27 min.", "r²SCAN+rVV10 single point, 52 runs: from 8 s (28 atoms, 2×2×2 k-mesh) to 33 s (32 atoms, 18 k-points) on 16 vCPUs (Intel Xeon), summing to 13 min.", "r²SCAN DFPT permittivity and Born charges with their ground state (4 atoms, 196 k-points, further k-points of its own for the field's response): 57 s on 4 vCPUs (Intel Xeon).", "phono3py and FourPhonon, phonon Boltzmann transport with three-phonon scattering and randomly sampled four-phonon processes, after a fit of force constants to given forces (4 atoms, 3,249 three-phonon q-points): 3.3 min on 16 vCPUs (AMD EPYC).", "Together these used 6.2 vCPU-hours."]}}